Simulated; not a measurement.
{"material": "amorphous Be₀.₉Si₀.₁O₁.₁ on GaN", "family": "amorphous insulators on GaN and silicon carbide", "design": {"channel": "GaN", "host": "Be", "guest": "Si", "share": 0.1, "nitrogen": 0}, "what": "one cell of amorphous Be₀.₉Si₀.₁O₁.₁", "formula": "Be62O76Si7", "method": "Quenched from the melt with the learned potential PET-MAD, which also gave the vibrations, and relaxed with its cell in r²SCAN (our DFT code). The gap with vibrations is from one snapshot, so its difference from the gap at rest is noisy. A gap is at Γ. It passes over one filled level for every 20 anions, and up to as many empty ones that are spread over fewer than ten atoms. The optical permittivity is from r²SCAN in VASP.", "check_against_measurements": {"summary": "Barriers for holes were compared with 18 photoemission values from three groups, mostly of simple oxides on GaN. A change of insulator within one group's values was 0.63 eV off, against 1.03 eV for predicting no change, but among the metal oxides alone it was hardly better than predicting no change. Barriers for electrons failed the same check (1.6 eV off, no better than no change), and oxynitrides, the interface's own dipole and the other properties are unchecked.", "properties": {"barrier for holes": {"bar": "missed, with an error in a change of 0.63 eV, where 0.5 was allowed and predicting no change gives 1.03", "least_change_taken_as_resolved": "0.65 eV"}}, "failed": {"barrier for electrons": "an error in a change of 1.63 eV, against a bar of 0.50 and 1.60 for predicting no change"}}, "known_limit": "Against 12 measured cases on GaN and SiC, ten of this method's conduction edges were within about 0.8 eV, as often high as low. MgO's was about 3 eV too low, and that of an oxide of Al and Ti 1.5 eV too high. So a change in the barrier for electrons between insulators was no better than predicting none.", "caveats": ["By our own rule, a cell is partly crystallised if its cations' strongest Bragg peak is over half a perfect crystal's. Glassy ones have 0.15 to 0.4 of it, and some lie between.", "The hybrid's gaps of these glasses can miss those of real films by about 2 eV either way. Silica's is 9.9 eV against a measured 8.9 (Afanas'ev and Stesmans, 2000), and MgO's barriers on GaN are 2.3 eV for holes and 0.1 for electrons, against a measured 1.2 and 2.8 (Supardan and colleagues, 2019)."], "quench_ps": 15.3, "partly_crystallised": false, "density_g_cm3": 2.304, "optical_permittivity_zz": 2.523, "gap_ev": {"r2scan": 5.383, "hse06": 6.534, "dielectric_dependent_pbe0": 8.751, "dielectric_dependent_pbe0_with_vibrations": 8.589}, "cations": {"Be": {"anions_around": 3.516, "median_bond_angstrom": 1.598}, "Si": {"anions_around": 4.0, "median_bond_angstrom": 1.629}}, "largest_force_left_ev_angstrom": 0.041, "structure_from_learned_potential": {"lattice_angstrom": [[11.25, 0.0, 0.0], [0.0, 11.25, 0.0], [0.0, 0.0, 11.25]], "sites_fractional": [["Be", 0.8014, 0.7713, 0.917], ["Be", 0.9865, 0.445, 0.4282], ["O", 0.4659, 0.8635, 0.9521], ["O", 0.1918, 0.9182, 0.0349], ["O", 0.3868, 0.8975, 0.1762], ["O", 0.8256, 0.9788, 0.2918], ["O", 0.3114, 0.3504, 0.0074], ["O", 0.4263, 0.2613, 0.6735], ["Be", 0.167, 0.6916, 0.7932], ["O", 0.3444, 0.5958, 0.2554], ["O", 0.8525, 0.424, 0.4161], ["Be", 0.0939, 0.4555, 0.7966], ["O", 0.45, 0.0796, 0.336], ["Si", 0.619, 0.2086, 0.0315], ["O", 0.2983, 0.8136, 0.5904], ["O", 0.0508, 0.9543, 0.3445], ["O", 0.0469, 0.4727, 0.6699], ["Be", 0.5753, 0.4148, 0.4571], ["Be", 0.1481, 0.2443, 0.4429], ["Be", 0.4836, 0.8451, 0.0929], ["Si", 0.9218, 0.8866, 0.3356], ["O", 0.0793, 0.7779, 0.8747], ["Be", 0.3972, 0.9394, 0.3027], ["O", 0.1021, 0.5717, 0.8691], ["Be", 0.3847, 0.7587, 0.6881], ["O", 0.1, 0.5988, 0.2796], ["O", 0.1583, 0.341, 0.8377], ["O", 0.668, 0.6228, 0.7388], ["Be", 0.815, 0.7502, 0.551], ["Be", 0.0591, 0.7047, 0.1975], ["Be", 0.6039, 0.3602, 0.2259], ["Be", 0.6343, 0.3867, 0.9197], ["Be", 0.7556, 0.4074, 0.3224], ["O", 0.3079, 0.7084, 0.8034], ["Be", 0.8836, 0.7409, 0.1181], ["Be", 0.0441, 0.2706, 0.8513], ["O", 0.1681, 0.16, 0.0735], ["O", 0.6931, 0.8371, 0.8657], ["O", 0.0187, 0.5696, 0.4881], ["O", 0.8592, 0.0021, 0.8515], ["Si", 0.9495, 0.1713, 0.5888], ["Be", 0.1341, 0.4769, 0.5432], ["O", 0.8913, 0.8451, 0.4754], ["O", 0.6537, 0.4287, 0.5632], ["Be", 0.3962, 0.6524, 0.1438], ["Si", 0.6186, 0.8397, 0.4382], ["Be", 0.2051, 0.0459, 0.9886], ["Be", 0.9763, 0.0764, 0.8473], ["Be", 0.2364, 0.1751, 0.1922], ["Be", 0.4619, 0.3719, 0.7502], ["O", 0.4759, 0.4165, 0.1963], ["Be", 0.1251, 0.043, 0.7183], ["O", 0.6707, 0.7595, 0.5472], ["O", 0.467, 0.0355, 0.7964], ["Be", 0.2663, 0.834, 0.1184], ["Be", 0.8579, 0.0652, 0.1947], ["O", 0.2807, 0.951, 0.3917], ["Be", 0.3813, 0.7338, 0.9297], ["Be", 0.6678, 0.9959, 0.0761], ["Be", 0.4782, 0.1636, 0.2271], ["O", 0.3631, 0.4591, 0.798], ["Be", 0.3457, 0.0846, 0.8139], ["O", 0.1403, 0.7644, 0.4522], ["O", 0.6245, 0.883, 0.1295], ["Be", 0.5817, 0.7016, 0.6581], ["O", 0.2797, 0.1881, 0.4949], ["O", 0.0761, 0.9435, 0.6239], ["O", 0.3318, 0.0957, 0.9475], ["Be", 0.7201, 0.5311, 0.0937], ["O", 0.2604, 0.0954, 0.707], ["O", 0.6361, 0.3462, 0.3589], ["O", 0.8155, 0.4801, 0.686], ["O", 0.8758, 0.2913, 0.6059], ["Be", 0.1193, 0.8929, 0.9263], ["Be", 0.2885, 0.0953, 0.388], ["Be", 0.0313, 0.1658, 0.0825], ["Be", 0.1677, 0.865, 0.35], ["O", 0.6507, 0.9827, 0.4626], ["O", 0.3178, 0.7122, 0.0503], ["Be", 0.2239, 0.65, 0.2605], ["Be", 0.1433, 0.8287, 0.5935], ["O", 0.9388, 0.7731, 0.2483], ["Be", 0.9193, 0.3961, 0.704], ["O", 0.5244, 0.6981, 0.1442], ["Si", 0.0073, 0.6634, 0.9286], ["Be", 0.5331, 0.9657, 0.7019], ["Be", 0.8123, 0.6135, 0.7356], ["Be", 0.0503, 0.0988, 0.3243], ["O", 0.1061, 0.3741, 0.4516], ["Si", 0.3557, 0.1555, 0.6126], ["O", 0.5889, 0.4179, 0.7895], ["O", 0.604, 0.2097, 0.1767], ["Be", 0.7305, 0.0186, 0.5748], ["Be", 0.467, 0.0073, 0.9317], ["Be", 0.5182, 0.0346, 0.4489], ["Be", 0.5548, 0.7965, 0.8552], ["O", 0.4984, 0.6558, 0.8801], ["O", 0.8688, 0.8382, 0.0183], ["O", 0.5114, 0.823, 0.7144], ["Be", 0.3926, 0.5487, 0.5358], ["Be", 0.8634, 0.2711, 0.9214], ["Si", 0.6494, 0.7513, 0.184], ["O", 0.974, 0.1835, 0.9537], ["Be", 0.4218, 0.4917, 0.2998], ["O", 0.7253, 0.4363, 0.1893], ["Be", 0.305, 0.2134, 0.027], ["O", 0.0328, 0.1604, 0.4707], ["O", 0.4512, 0.6285, 0.6406], ["O", 0.5284, 0.3122, 0.9892], ["Be", 0.9558, 0.941, 0.5615], ["Be", 0.2206, 0.6835, 0.5534], ["O", 0.8846, 0.6884, 0.6431], ["O", 0.6719, 0.7706, 0.3248], ["O", 0.5793, 0.0714, 0.9997], ["O", 0.1846, 0.7849, 0.2273], ["O", 0.1068, 0.0152, 0.8625], ["Be", 0.8496, 0.9668, 0.9849], ["O", 0.4756, 0.8611, 0.4207], ["Be", 0.3589, 0.8994, 0.5011], ["O", 0.2553, 0.5537, 0.536], ["O", 0.6714, 0.9958, 0.6911], ["Be", 0.7914, 0.4052, 0.5469], ["Be", 0.0059, 0.6163, 0.6217], ["O", 0.3662, 0.1982, 0.1586], ["O", 0.7557, 0.6711, 0.1292], ["O", 0.1831, 0.1559, 0.3128], ["O", 0.122, 0.7011, 0.6585], ["Be", 0.6724, 0.4762, 0.6895], ["Be", 0.402, 0.5922, 0.7838], ["O", 0.9985, 0.6628, 0.0723], ["O", 0.8717, 0.6579, 0.8728], ["O", 0.732, 0.2666, 0.9586], ["O", 0.9741, 0.1366, 0.2037], ["O", 0.4586, 0.4849, 0.4337], ["O", 0.4402, 0.0369, 0.5668], ["O", 0.9324, 0.3515, 0.8354], ["Be", 0.7416, 0.9507, 0.7994], ["O", 0.674, 0.5109, 0.9686], ["Be", 0.4277, 0.3609, 0.0798], ["Be", 0.0752, 0.6513, 0.4012], ["Be", 0.6083, 0.5712, 0.8612], ["O", 0.0206, 0.1505, 0.7185], ["Be", 0.278, 0.3904, 0.8832], ["O", 0.8661, 0.05, 0.5741], ["O", 0.791, 0.0514, 0.0762]]}, "structure_after_r2scan": {"lattice_angstrom": [[11.252, -0.125, -0.005], [-0.125, 11.182, -0.199], [-0.005, -0.199, 11.299]], "sites_fractional": [["Be", 0.8019, 0.7699, 0.9215], ["Be", 0.9839, 0.4426, 0.4284], ["O", 0.4647, 0.8629, 0.9536], ["O", 0.1898, 0.9201, 0.0376], ["O", 0.3834, 0.8982, 0.1757], ["O", 0.8276, 0.979, 0.2942], ["O", 0.3167, 0.3495, 0.0066], ["O", 0.4291, 0.2598, 0.6735], ["Be", 0.1672, 0.6924, 0.7917], ["O", 0.3403, 0.5959, 0.2515], ["O", 0.8504, 0.4178, 0.4163], ["Be", 0.093, 0.4532, 0.7944], ["O", 0.477, 0.0715, 0.3274], ["Si", 0.622, 0.2111, 0.0257], ["O", 0.3011, 0.8154, 0.5915], ["O", 0.0509, 0.9529, 0.3453], ["O", 0.0466, 0.472, 0.6679], ["Be", 0.5733, 0.4185, 0.4518], ["Be", 0.1418, 0.245, 0.4472], ["Be", 0.4815, 0.8477, 0.0941], ["Si", 0.9199, 0.8851, 0.3368], ["O", 0.0788, 0.7783, 0.874], ["Be", 0.4005, 0.9481, 0.2996], ["O", 0.1021, 0.5721, 0.867], ["Be", 0.3857, 0.7582, 0.6877], ["O", 0.0944, 0.5952, 0.2774], ["O", 0.1596, 0.341, 0.834], ["O", 0.6683, 0.6224, 0.7372], ["Be", 0.8132, 0.7481, 0.5494], ["Be", 0.0545, 0.7002, 0.1975], ["Be", 0.6059, 0.3676, 0.2183], ["Be", 0.6386, 0.3867, 0.914], ["Be", 0.7561, 0.4088, 0.3187], ["O", 0.3084, 0.7087, 0.8019], ["Be", 0.8829, 0.7426, 0.1175], ["Be", 0.0446, 0.2684, 0.8418], ["O", 0.1698, 0.1626, 0.0781], ["O", 0.6944, 0.836, 0.8729], ["O", 0.0171, 0.57, 0.488], ["O", 0.8628, 0.0, 0.8577], ["Si", 0.949, 0.1692, 0.5945], ["Be", 0.1322, 0.478, 0.5427], ["O", 0.8907, 0.8423, 0.4745], ["O", 0.6505, 0.4231, 0.5603], ["Be", 0.3918, 0.6537, 0.1412], ["Si", 0.6153, 0.8355, 0.4406], ["Be", 0.2065, 0.0476, 0.992], ["Be", 0.9783, 0.0767, 0.8551], ["Be", 0.238, 0.172, 0.1981], ["Be", 0.462, 0.3723, 0.75], ["O", 0.482, 0.4272, 0.1867], ["Be", 0.1261, 0.0443, 0.7224], ["O", 0.6694, 0.7546, 0.5456], ["O", 0.4653, 0.0316, 0.7969], ["Be", 0.2627, 0.8334, 0.1176], ["Be", 0.8561, 0.0655, 0.1978], ["O", 0.2826, 0.9524, 0.3914], ["Be", 0.3795, 0.7332, 0.9296], ["Be", 0.6647, 0.9995, 0.0771], ["Be", 0.4852, 0.1626, 0.2264], ["O", 0.3638, 0.4578, 0.7993], ["Be", 0.347, 0.0848, 0.8157], ["O", 0.1413, 0.7644, 0.4514], ["O", 0.6214, 0.8883, 0.1333], ["Be", 0.5827, 0.698, 0.6574], ["O", 0.2711, 0.1875, 0.5012], ["O", 0.077, 0.944, 0.626], ["O", 0.3338, 0.0958, 0.9501], ["Be", 0.7214, 0.5347, 0.092], ["O", 0.2619, 0.0944, 0.7096], ["O", 0.633, 0.353, 0.3507], ["O", 0.8152, 0.4798, 0.6832], ["O", 0.8731, 0.2874, 0.6071], ["Be", 0.1162, 0.8952, 0.9291], ["Be", 0.2607, 0.0893, 0.4008], ["Be", 0.0327, 0.171, 0.0843], ["Be", 0.1675, 0.8628, 0.3491], ["O", 0.6516, 0.9789, 0.4727], ["O", 0.3144, 0.7101, 0.0477], ["Be", 0.2194, 0.647, 0.2571], ["Be", 0.1452, 0.8301, 0.5949], ["O", 0.9357, 0.7695, 0.2487], ["Be", 0.9177, 0.3967, 0.7026], ["O", 0.5206, 0.7007, 0.1419], ["Si", 0.0071, 0.6632, 0.9269], ["Be", 0.5412, 0.9583, 0.7145], ["Be", 0.8123, 0.6155, 0.7338], ["Be", 0.0461, 0.0955, 0.3192], ["O", 0.1022, 0.3737, 0.4496], ["Si", 0.3542, 0.1536, 0.6124], ["O", 0.5902, 0.4189, 0.7872], ["O", 0.6061, 0.2182, 0.1692], ["Be", 0.7311, 0.015, 0.5841], ["Be", 0.4648, 0.0062, 0.9321], ["Be", 0.5262, 0.0405, 0.4485], ["Be", 0.5559, 0.7931, 0.8593], ["O", 0.4986, 0.6539, 0.8794], ["O", 0.8731, 0.8407, 0.0216], ["O", 0.5154, 0.8191, 0.7183], ["Be", 0.3908, 0.5484, 0.5316], ["Be", 0.8682, 0.2764, 0.9219], ["Si", 0.6464, 0.756, 0.1832], ["O", 0.9762, 0.1902, 0.9559], ["Be", 0.4231, 0.4972, 0.2933], ["O", 0.731, 0.4421, 0.1868], ["Be", 0.3097, 0.2144, 0.0354], ["O", 0.0315, 0.1573, 0.4774], ["O", 0.4506, 0.6252, 0.6396], ["O", 0.5321, 0.3119, 0.981], ["Be", 0.9561, 0.9378, 0.5647], ["Be", 0.2216, 0.685, 0.5518], ["O", 0.8834, 0.6915, 0.6423], ["O", 0.6717, 0.7722, 0.3238], ["O", 0.5808, 0.0711, 0.9964], ["O", 0.1811, 0.7819, 0.2255], ["O", 0.108, 0.0174, 0.8665], ["Be", 0.8496, 0.9676, 0.9897], ["O", 0.4736, 0.8507, 0.4229], ["Be", 0.3638, 0.9013, 0.5011], ["O", 0.2541, 0.5543, 0.5333], ["O", 0.6755, 0.9932, 0.7014], ["Be", 0.7887, 0.4003, 0.5453], ["Be", 0.0043, 0.6192, 0.6211], ["O", 0.3674, 0.1933, 0.1666], ["O", 0.7517, 0.6773, 0.1242], ["O", 0.1775, 0.1541, 0.3157], ["O", 0.1225, 0.703, 0.6577], ["Be", 0.6718, 0.475, 0.6861], ["Be", 0.4011, 0.591, 0.7816], ["O", 0.9957, 0.6613, 0.0697], ["O", 0.8713, 0.6578, 0.871], ["O", 0.7355, 0.2684, 0.9534], ["O", 0.9749, 0.1357, 0.2031], ["O", 0.4576, 0.4878, 0.4273], ["O", 0.4357, 0.0397, 0.5578], ["O", 0.9351, 0.3542, 0.8331], ["Be", 0.7455, 0.947, 0.8058], ["O", 0.6754, 0.5128, 0.9666], ["Be", 0.4371, 0.374, 0.0676], ["Be", 0.073, 0.6495, 0.4003], ["Be", 0.6081, 0.5688, 0.8593], ["O", 0.0218, 0.1537, 0.7248], ["Be", 0.2791, 0.388, 0.8836], ["O", 0.8671, 0.0447, 0.5825], ["O", 0.7894, 0.0533, 0.0794]]}, "run_times": ["r²SCAN and HSE06 on the channel's crystal in our DFT code (4 atoms): 11 s on 16 vCPUs (Intel Xeon).", "melt, quench and vibrations of the glass with PET-MAD, 6 runs (145 atoms): 2,583 to 5,007 s each on 4 vCPUs (AMD EPYC).", "r²SCAN relaxation of the glass in our DFT code, 6 runs (145 atoms): 66 to 202 s each on 16 vCPUs (AMD EPYC).", "levels of the glass in our DFT code, once with HSE06 and twice with dielectric-dependent PBE0, 6 runs (145 atoms): 202 to 421 s each on 16 vCPUs (AMD EPYC, Intel Xeon).", "melt and quench of the insulator on the channel with PET-MAD, 10 runs (330 atoms): 1,390 to 1,966 s each on 16 vCPUs (AMD EPYC).", "r²SCAN relaxation of the stack in our DFT code, 10 runs (420 atoms): 330 to 718 s each on 16 vCPUs (AMD EPYC, Intel Xeon)."]}